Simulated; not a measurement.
{"formula": "LaCe2Cu4Si4", "space_group": "Immm", "property": "Bader charges", "method": {"name": "r²SCAN, with Bader's analysis of the density", "program": "our DFT code", "known_error": "In our tests on over 100 crystals, our DFT code's and VASP's mean charges of an element differed by 0.01 e in the median, and by about 0.3 e at most, in perchlorates, where our DFT code's match a calculation with all the electrons."}, "notes": ["Sites are numbered by element in the order of the structure's list, and are given only where an element's atoms differ by 0.05 e or more.", "A Bader charge is not an oxidation state: in a salt it's usually smaller, and in an alloy it also counts how the atoms share the space.", "Our own script averages the atoms' charges, and gives any maximum of the density on a bond between two like atoms of a non-metal or metalloid to those atoms.", "The remaining notes are on the crystal's structure and ground state.", "r²SCAN leaves the 4f electron of trivalent Ce at the Fermi level, which can make an insulator a metal. A partly filled 4f shell has several states in r²SCAN, and a calculation can end in one that is up to 0.1 eV per atom above the lowest.", "r²SCAN can give a metal moments that are too large, or that the real one lacks, and can choose the wrong order."], "caution": "Some of these results are doubtful; see the notes after them.", "values": {"mean_charges_e": null}, "structure": {"cell": {"a": 4.157, "b": 4.204, "c": 23.723}, "sites": [["La", "2a", 0, 0, 0], ["Ce", "4j", 0.5, 0, 0.1527], ["Cu", "4i", 0, 0, 0.2496], ["Cu", "4j", 0.5, 0, 0.4019], ["Si", "4i", 0, 0, 0.4484], ["Si", "4j", 0.5, 0, 0.3032]], "relaxed_in": "r²SCAN", "starting_structure": "a calculated one from the Open Quantum Materials Database"}, "ground_state": {"method": "r²SCAN", "program": "our DFT code", "energy_above_hull_meV_per_atom": 0, "magnetic_order": "antiferromagnetic"}, "notes_on_the_results": {"notes": ["A run for this analysis departs from the ground state's: a moment differs by 1.67 μB. So one of the two isn't converged, or they are in different states. For that reason its figures, which follow, don't count as the crystal's values.", "Bader charges, in e, as each element's mean: La +1.50, Ce +1.52, Cu −0.47 and Si −0.66.", "Where an element's atoms differ, their charges by site are: Cu1 −0.33, Cu2 −0.60, Si1 −0.81 and Si2 −0.52.", "The atoms' regions have mean volumes, in Å³, of: La 21.7, Ce 20.6, Cu 16.0 and Si 20.1."]}, "run_times": {"this_property": ["Our DFT code, r²SCAN single point with Bader charges, with its SCF unconverged (22 atoms, 240 k-points, spin-polarised): 38 min on 16 vCPUs (Intel Xeon).", "Our DFT code, r²SCAN single point with Bader charges (22 atoms, 240 k-points, spin-polarised): 32 min on 32 vCPUs (Intel Xeon).", "Together these used 27 vCPU-hours."]}}